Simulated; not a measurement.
{"formula": "Mo2Cr3Fe", "space_group": "R-3m", "property": "relaxed structure and formation energy", "method": {"name": "r²SCAN", "program": "dft", "known_error": "On magnetic metals in our tests, it missed measured formation enthalpies by 0.08 eV per atom and volumes by 2% on average. Its competing phases and elements may have used any of our builds. Put on one zero, their energies agreed within 0.13 meV per atom in nine of ten, but about one magnetic run in fifty ended in another state."}, "notes": ["A learned potential took the relaxation's first steps, and DFT finished it. No distortion of lower symmetry was looked for, except any that an order of spins or orbitals brings, so the crystal may be unstable against one.", "The hull is built from a list of measured and predicted phases of these elements, in the same method. Most of those were relaxed by a learned potential and then loosely by DFT, which in a few left the potential's cell as it was.", "In our tests the cohesive energies of 22 transition metals missed by 0.4 eV per atom on average, and a compound carries its elements' errors in proportion.", "The states at the Fermi level are averaged over about 0.1 eV.", "The formation energy is relative to bcc Mo, antiferromagnetic bcc Cr and ferromagnetic bcc Fe.", "Our list of phases has no other structure of this formula, so none was compared.", "r²SCAN puts the magnetic metals Cr, Fe and Co too low in energy beside many of their compounds, so one that has been made can seem unstable, most of all where that element is among its competing phases. In our tests, the formation energies of CoSb, Co₂P, Zr₂Co, HfCo₂, FeGe, FeSi and Cr₃Si lay about 0.1 to 0.2 eV per atom above measured ones, but those of Pt's alloys with Cr or Fe (CrPt₃, FePt, FePt₃ and Fe₃Pt) lay about as far below.", "r²SCAN can give a metal moments that are too large, or that the real one lacks, and can choose the wrong order."], "caution": "Some of these results are doubtful; see the notes after them.", "values": {"formation_energy_eV_per_atom": 0.261, "energy_above_hull_meV_per_atom": 261, "cohesive_energy_eV_per_atom": 4.14, "band_gap_eV": 0.0, "states_at_fermi_level_per_eV_per_atom": 1.05, "unenhanced_sommerfeld_coefficient_mJ_per_K2_per_mol_of_atoms": 2.47, "density_g_per_cm3": 8.69, "volume_Å3_per_atom": 12.86, "magnetic_order": "antiferromagnetic", "kind_of_order_is_decided_in_this_method": false, "net_moment_μB_per_formula_unit": 0.0, "dimensions_of_bonding": 3, "is_polar": false, "nearest_neighbours_Å": {"Cr–Cr": 2.35, "Cr–Fe": 2.43, "Mo–Fe": 2.77}, "neighbours": {"Mo": "3 Fe at 2.77 Å, 9 Cr (6 at 2.78 and 3 at 2.88 Å) and 4 Mo (3 at 2.91 and 1 at 2.97 Å)", "Cr": "4 Cr at 2.35 Å, 2 Fe at 2.43 Å and 6 Mo (4 at 2.78 and 2 at 2.88 Å) [icosahedron]", "Fe": "6 Cr at 2.43 Å and 6 Mo at 2.77 Å [icosahedron]"}, "lowest_mixture_of_other_formulas": [{"formula": "Cr", "share_of_atoms": 0.5}, {"formula": "Mo", "share_of_atoms": 0.333}, {"formula": "Fe", "share_of_atoms": 0.167}], "energy_above_that_mixture_meV_per_atom": 261}, "structure": {"cell": {"a": 4.708, "c": 12.06}, "sites": [["Mo", "6c", 0, 0, 0.3768], ["Cr", "9d", 0.5, 0, 0.5], ["Fe", "3a", 0, 0, 0]], "relaxed_in": "r²SCAN", "before_relaxation": {"source": "a calculated one from the Alexandria database", "space_group": "R-3m", "cell": {"a": 4.731, "c": 11.948}, "sites": [["Mo", "6c", 0, 0, 0.3753], ["Cr", "9d", 0.5, 0, 0.5], ["Fe", "3a", 0, 0, 0]]}}, "notes_on_the_results": {"notes": ["The magnetic order is undecided, since the lowest states are too close to rank with confidence.", "In its magnetic order, a distortion strains the crystal by up to 0.3% and shifts atoms by up to 0.01 Å, which is averaged out in the structure that is given."]}, "run_times": {"relaxation_and_ground_state": ["The learned potential PET-OMat, first guess at the structure, which DFT may not use (6 atoms): 11 s on 4 vCPUs (AMD EPYC).", "r²SCAN single point, 16 runs: from 7 s (6 atoms, 432 k-points, light settings) to 78 s (12 atoms, 256 k-points, spin-polarised, light settings) on 4 vCPUs (Intel Xeon), summing to 8.7 min.", "r²SCAN single point, 8 runs (12 atoms, spin-polarised): from 9 s (196 k-points, light settings) to 42 s (800 k-points) on 16 vCPUs, summing to 3.3 min.", "r²SCAN relaxation, 4 runs (spin-polarised): from 11 s (6 atoms, 432 k-points, 8 steps) to 27 s (12 atoms, 256 k-points, 5 steps) on 16 vCPUs, summing to 78 s.", "r²SCAN single point with band energies (12 atoms, 800 k-points, bands at 392 k-points, spin-polarised): 69 s on 16 vCPUs (Intel Xeon).", "Together these used 2.1 vCPU-hours."]}}